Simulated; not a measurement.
{"formula": "Sr2Mg3Bi4", "space_group": "Cmce", "property": "band gap", "method": {"name": "HSE06, without phonons or spin–orbit coupling, but for the values that name the coupling", "program": "dft", "known_error": "In our tests HSE06 closed several narrow gaps, of up to 0.3 eV, and an optical one of 0.75 eV. A zero can also be false where the real crystal has a lower symmetry."}, "structure": {"cell": {"a": 6.831, "b": 17.216, "c": 8.996}, "sites": [["Sr", "8f", 0, 0.1161, 0.4175], ["Mg", "4a", 0, 0, 0], ["Mg", "8e", 0.25, 0.2853, 0.25], ["Bi", "8e", 0.25, 0.4539, 0.25], ["Bi", "8f", 0, 0.1888, 0.0588]], "relaxed_in": "r²SCAN+rVV10", "starting_structure": "a calculated one from the Alexandria database"}, "values": {"band_gap_eV": 0.0, "band_gap_with_spin_orbit_eV": 0.0}, "ground_state": {"method": "r²SCAN+rVV10", "program": "dft", "energy_above_hull_meV_per_atom": 63, "band_gap_eV": 0.0, "band_gap_with_spin_orbit_eV": 0.0, "magnetic_order": "none"}, "notes_on_the_results": {"notes": ["When HSE06 is made self-consistent with spin–orbit coupling, there is still no gap."]}, "run_times": {"this_property": ["HSE06 single point with band energies (18 atoms, 36 k-points, bands at 4 k-points): 51 s on 32 vCPUs (Intel Xeon).", "r²SCAN+SOC single point with band energies (18 atoms, 48 k-points, with a search for the band edges over many further k-points): 72 s on 16 vCPUs (Intel Xeon).", "HSE06+SOC single point with band energies (18 atoms, 36 k-points, bands at 3 k-points): 22 min on 8 vCPUs (Intel Xeon).", "r²SCAN single point (18 atoms, 24 k-points): 23 s on 4 vCPUs (Intel Xeon).", "r²SCAN single point (18 atoms, 160 k-points): 17 s on 16 vCPUs (Intel Xeon).", "r²SCAN single point with band energies (18 atoms, 96 k-points, bands at 83 k-points): 38 s on 16 vCPUs (Intel Xeon).", "Together these used 3.9 vCPU-hours."]}}